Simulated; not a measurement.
{"material": "amorphous Hf₄₈Ba₄₀Ti₁₂ oxide", "nominal_atomic_percent": {"Ba": 15.38, "Hf": 18.46, "O": 61.54, "Ti": 4.62}, "how_its_cells_were_made": "The learned potential PET-MAD-S 1.6 cooled 6 melts of about 100 atoms (starting temperature 4400 to 4500 K) at 97 to 99 K/ps, with its pressure corrected to DFT's, to 45% of their starting temperature, and then to 300 K in a few ps. VASP, in r²SCAN+rVV10 without spin, then relaxed each glass's atoms and volume at 0 K. Springs kept the hot anions from pairing. So fast a quench leaves more disorder than a real glass has, and the composition may really crystallise or unmix.", "cell": "Number 1 of 6. One cell's values scatter about the glass's.", "atoms_in_the_cell": {"Ba": 15, "Hf": 18, "O": 61, "Ti": 5}, "structure": {"method": "A learned potential's quench, last relaxed in r²SCAN+rVV10 by our DFT code.", "cubic_cell_side_angstrom": 11.653, "positions_angstrom": {"Ba": [[6.12, 0.75, 11.52], [9.39, 10.32, 4.25], [0.35, 11.08, 1.7], [2.8, 2.23, 7.63], [3.8, 2.3, 2.88], [9.92, 10.52, 9.99], [8.93, 1.26, 6.73], [2.32, 7.83, 6.56], [5.13, 11.11, 7.11], [5.85, 7.42, 5.44], [9.18, 6.22, 3.23], [11.47, 2.49, 4.38], [6.96, 8.25, 0.62], [5.78, 6.19, 8.66], [0.1, 3.99, 0.5]], "Hf": [[11.36, 4.77, 7.6], [0.46, 7.78, 9.71], [5.57, 3.67, 5.78], [2.44, 10.94, 4.57], [9.38, 6.07, 10.5], [7.09, 4.32, 0.17], [2.78, 4.75, 5.16], [3.27, 9.22, 9.67], [2.07, 5.98, 2.53], [0.06, 1.77, 9.71], [3.41, 9.0, 1.46], [0.32, 10.75, 6.85], [3.74, 3.25, 11.06], [8.57, 4.89, 6.37], [3.56, 6.4, 11.51], [11.28, 7.72, 1.07], [9.79, 7.54, 7.43], [7.89, 2.78, 3.33]], "O": [[10.71, 1.86, 1.78], [0.2, 3.69, 9.15], [1.85, 4.13, 3.41], [7.17, 4.65, 2.27], [10.96, 0.2, 5.62], [0.06, 6.01, 2.19], [9.53, 5.49, 8.46], [0.17, 6.83, 7.9], [10.18, 6.13, 5.94], [10.69, 8.91, 2.49], [1.38, 9.39, 8.66], [6.2, 2.56, 4.24], [2.31, 6.59, 4.38], [7.1, 3.2, 10.16], [2.7, 4.73, 0.77], [5.54, 5.8, 0.59], [1.61, 0.74, 3.59], [2.69, 10.2, 11.62], [11.3, 0.55, 8.27], [7.07, 0.71, 8.77], [4.08, 9.35, 4.92], [4.02, 5.0, 10.12], [0.68, 0.24, 10.92], [7.81, 2.32, 1.27], [11.62, 9.05, 11.23], [7.9, 7.02, 7.02], [8.74, 1.16, 4.01], [7.15, 3.71, 7.38], [5.33, 3.14, 0.58], [4.46, 8.29, 11.18], [3.65, 2.98, 5.33], [6.94, 5.16, 5.24], [3.55, 11.29, 9.44], [3.94, 7.01, 2.01], [10.09, 3.46, 6.77], [1.86, 7.51, 0.97], [6.77, 10.08, 4.84], [4.45, 8.72, 8.19], [4.39, 0.13, 4.25], [2.35, 9.84, 2.81], [2.42, 7.3, 9.94], [7.4, 6.09, 10.59], [11.47, 6.26, 10.91], [10.26, 9.47, 7.04], [9.2, 4.5, 0.09], [6.62, 7.23, 2.98], [9.87, 7.96, 9.43], [4.54, 4.99, 3.72], [1.04, 9.64, 5.35], [9.36, 7.29, 0.57], [5.21, 9.87, 2.02], [4.33, 5.3, 6.49], [2.06, 2.22, 10.25], [10.0, 1.82, 10.64], [3.53, 1.21, 0.43], [8.89, 11.4, 0.56], [2.25, 11.6, 6.55], [5.33, 2.06, 7.07], [4.73, 2.27, 9.61], [1.31, 4.32, 6.44], [9.09, 3.96, 4.39]], "Ti": [[6.36, 2.37, 8.68], [5.27, 10.27, 3.88], [5.63, 5.79, 2.49], [2.56, 0.31, 10.86], [9.35, 1.48, 0.69]]}}, "density": {"method": "The volume that VASP's r²SCAN+rVV10 gave after the learned potential's quench.", "known_error": "It was 4% from the measured density (root mean square) in 45 oxide glasses and dense films.", "g_per_cm3": 6.81}, "thermal_conductivity": {"method": "Calculated by the harmonic theory of Allen and Feldman, in r²SCAN+rVV10 without spin, by our plane-wave PAW DFT code. That relaxed the cell's atoms again at its volume, to 0.003 eV/Å, and found its force constants by perturbation theory, at 500 eV and Γ. They were interpolated to 4×4×4 wavevectors, with the long-ranged forces of the Born charges. A mode's diffusivity sums its couplings to the others by the heat flux, and we gave that sum's delta function a Gaussian's standard deviation of 0.91 meV, which is four spacings of the lower half of the modes. The modes have Bose–Einstein statistics, and the structure is frozen at every temperature. Anharmonicity, the long free paths of sound waves, any electrons' heat and a film's interfaces are left out.", "known_error": "It usually reads low, and it failed its check on films. For about 55 bulk oxide glasses at room temperature, it gave a median 0.8 of the measured value, and 0.65 to 1.1 for eight in ten. About a quarter of those were measured as diffusivities, which we multiplied by our own heat capacities. For 19 oxide and nitride films the median was 0.8 too, but that range was 0.5 to 1.6, and it predicted the changes between one laboratory's films no better than assuming none. In–Zn and In–Ga–Zn oxides read 0.45 to 0.75, and no oxide of Hf or Zr could be checked. Other temperatures are nearly unchecked, and the cold values can be much lower still, as Si₃N₄'s was at 100 K.", "at_300_k_w_per_m_k": 0.558, "along_x_y_and_z_at_300_k_w_per_m_k": [0.556, 0.526, 0.592], "by_temperature_w_per_m_k": {"100 K": 0.306, "150 K": 0.4, "200 K": 0.47, "250 K": 0.521, "300 K": 0.558, "400 K": 0.604, "500 K": 0.63, "600 K": 0.645}}, "dielectric_response": {"method": "Perturbation theory in r²SCAN+rVV10 by our DFT code, on a shifted 2×2×2 mesh, with the ions' part from the harmonic modes at Γ. One soft mode can dominate that part in a cell.", "known_error": "These weren't themselves checked against measurements. In 356 oxide cells both constants were a median 2% above those of a method in VASP, whose static constant erred by about 25% against measured oxides. That one was 1.6 to 1.8 times too high for five of nine films with much La or Zr, and only 0.4 to 0.6 of the four highest measured constants, those of Nb₂O₅, SrTa₂O₆, LaLuO₃ and a bismuth borate.", "electronic_dielectric_constant": 3.79, "static_dielectric_constant": 15.8, "mean_born_charges_e": {"Ba": 2.77, "Hf": 4.6, "O": -2.36, "Ti": 3.91}}, "run_times": ["r²SCAN+rVV10 relaxation, perturbation theory with a field and Allen–Feldman sums in our DFT code (99 atoms): 931 s on 16 vCPUs (AMD EPYC)."]}